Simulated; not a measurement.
{"formula": "BiFeSbO6", "space_group": "P312", "property": "magnetic ordering temperature, exchange couplings and magnons", "method": {"name": "r²SCAN linear response, with a classical Monte Carlo", "program": "The DFT code and UppASD 6.0.2"}, "notes": ["The spins are turned slightly, with all the electrons free to relax, and the energy is mapped on E = −Σ J e·e over pairs of unit vectors, so a positive J favours parallel spins.", "The response leaves out the U with which the crystal was relaxed.", "The Curie–Weiss temperature is much rougher than an ordering temperature, and can have the wrong sign where couplings compete.", "A coupling's neighbours are the number of such pairs that an atom of its first site has, on average.", "The values leave out spin–orbit coupling.", "The remaining notes are on the crystal's structure and ground state.", "r²SCAN+U can choose the wrong magnetic order, or give one to a crystal that really has none."], "caution": "Some of these results are doubtful; see the notes after them.", "values": {"curie_temperature_K": 179, "mean_field_temperature_K": 271, "curie_weiss_temperature_K": 271, "model_keeps_the_order": true, "magnon_bandwidth_meV": 60, "mean_spins_with_what_they_induce_μB": {"Fe": 4.05}, "chief_couplings": [{"pair": "Fe–Fe", "distance_Å": 4.78, "neighbours": 2, "J_meV": 13.8}, {"pair": "Fe–Fe", "distance_Å": 5.22, "neighbours": 6, "J_meV": 4.1}, {"pair": "Fe–Fe", "distance_Å": 7.08, "neighbours": 6, "J_meV": 6.2}, {"pair": "Fe–Fe", "distance_Å": 7.08, "neighbours": 6, "J_meV": -0.8}, {"pair": "Fe–Fe", "distance_Å": 9.04, "neighbours": 6, "J_meV": -0.41}, {"pair": "Fe–Fe", "distance_Å": 10.23, "neighbours": 12, "J_meV": -0.3}, {"pair": "Fe–Fe", "distance_Å": 10.89, "neighbours": 6, "J_meV": -0.29}, {"pair": "Fe–Fe", "distance_Å": 10.89, "neighbours": 6, "J_meV": 0.19}]}, "structure": {"cell": {"a": 5.22, "c": 4.781}, "sites": [["Bi", "1a", 0, 0, 0], ["Fe", "1d", "1/3", "2/3", 0.5], ["Sb", "1f", "2/3", "1/3", 0.5], ["O", "6l", 0.3602, 0.0009, 0.2751]], "relaxed_in": "r²SCAN+U (U = 2.5 eV on Fe)", "starting_structure": "a calculated one, made by putting other elements into a structure from the Materials Project or the Crystallography Open Database and relaxing it with the learned potential PET-OMat"}, "ground_state": {"method": "r²SCAN+U", "program": "dft", "energy_above_hull_meV_per_atom": 62, "magnetic_order": "ferromagnetic"}, "notes_on_the_results": {"notes": ["An oxide or a halide without a gap is often a false metal, whose couplings can be far from the real crystal's.", "In this calculation it is a metal.", "All of one atom's couplings add up to: Fe +70.0 meV. The model fades them out between 12 and 24 Å, and each sum is of the faded ones, though the chief couplings are given whole.", "In the model this order is stable against every small turn, so no spiral, canting or other order lies lower.", "The magnons are from linear spin-wave theory without anisotropy, and the stiffness D of ħω = Dq² is 39 meV Å², the geometric mean of three principal values that run from 16 to 210. That is an exchange stiffness A of 0.55 pJ/m. But the long waves depend too much on distant couplings for that to be given as a value. The higher magnons would be broadened by the electrons' spin flips.", "The response is on a k-mesh of 1,100 points, with a smearing of 0.1 eV.", "A metal's distant couplings converge slowly. In our test on 142 metals of up to 16 atoms, by the force theorem, a k-mesh 1.5 times as fine, with the couplings faded out by 36 Å, changed the mean-field temperature by a median 1%. It changed those stiffnesses and magnon speeds that we would give as values by a median 3%, and one in ten by over 14%, and it reversed the order's stability against small turns in 9 of the metals.", "The remaining notes are on the crystal's structure and ground state.", "The crystal comes out as a metal with its U, which suits insulators: a U favours moments, and an order of charges or orbitals that would open a gap can be missed."]}, "run_times": {"this_property": ["r²SCAN single point (9 atoms, 150 k-points, spin-polarised, light settings): 12 s on 4 vCPUs (AMD EPYC).", "r²SCAN single point with exchange couplings (9 atoms, 1,100 k-points, spin-polarised): 8.9 min on 8 vCPUs (Intel Xeon).", "UppASD, classical Heisenberg Monte Carlo temperature scan with the model's ground state and spin waves (1 spin and 263 couplings per cell, supercells of some thousands of spins): 4.6 min on 2 vCPUs (AMD EPYC).", "Together these used 81 vCPU-minutes."]}}